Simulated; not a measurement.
{"formula": "Al2SnTe", "space_group": "I-42d", "property": "surface energy and band edges", "of": {"face": "(0 0 1)", "termination": "half a plane of Al, with SnTe at 1.56 Å beneath it as cut"}, "method": {"name": "r²SCAN+rVV10 on a slab, with HSE06 for the band edges that are marked so", "program": "dft", "known_error": "In our tests on ten faces, ionisation energies were on average 0.4 eV off in HSE06 and 0.8 in r²SCAN, and up to 1.1 and 1.7 too low (MgO), and seven faces' affinities 0.3 and 0.4 eV off on average, and up to 0.9 and 1.2; the surface energy is untested."}, "notes": ["The band edges are the crystal's own, and leave out the face's states in the gap.", "The cut leaves half of one plane on each side, and a face that ends in a whole plane can have very different values.", "The cut breaks 5.2 Al–Sn (2.63 Å) and 5.2 Al–Te (2.75 Å) bonds per nm², for the two new faces together.", "The slab is bare and stoichiometric. A learned potential (PET-OMat) chose its cut and starting positions, from which r²SCAN+rVV10 relaxed it, with its middle held. A reconstruction may have been missed.", "The remaining notes are on the crystal's structure and ground state.", "The gap in r²SCAN+rVV10 is typically 20 to 30% too narrow, by our tests.", "With spin–orbit coupling a gap in r²SCAN+rVV10 is usually too narrow, so it needn't be nearer the real one than the gap without."], "caution": "Some of these results are doubtful; see the notes after them.", "values": {"surface_energy_J_per_m2": 0.79, "ionisation_energy_eV": 5.36, "electron_affinity_eV": 4.02, "ionisation_energy_hse06_eV": 5.48, "electron_affinity_hse06_eV": 3.84, "gap_at_face_eV": 0.67, "filled_surface_states_above_valence_top_eV": 0.24, "empty_surface_states_below_conduction_bottom_eV": 0.44, "tensile_surface_stress_averaged_over_directions_N_per_m": 0.4, "outer_atoms_move_out_from_slab_middle_A": {"Al": -2.13}}, "structure": {"cell": {"a": 6.21, "c": 12.451}, "sites": [["Al", "8d", 0.2336, 0.25, 0.125], ["Sn", "4a", 0, 0, 0], ["Te", "4b", 0, 0, 0.5]], "relaxed_in": "r²SCAN+rVV10", "starting_structure": "a calculated one from the Alexandria database", "slab": {"atoms": 32, "thickness_A": 24.9, "surface_cell": {"a": 6.21, "b": 6.21, "gamma": 90.0}}}, "ground_state": {"method": "r²SCAN+rVV10", "program": "dft", "energy_above_hull_meV_per_atom": 82, "magnetic_order": "none"}, "notes_on_the_results": {"notes": ["Relaxing forms new Al–Al bonds of 2.85 Å.", "It moves Al atoms by up to 2.2 Å, so the values are of a face that has rearranged, and may no longer end as it was cut.", "The values leave out spin–orbit coupling, which takes the crystal's gap from 1.34 to 1.17 eV, and can move both band edges."]}, "run_times": {"this_property": ["The learned potential PET-OMat, first guess at the structure, which DFT may not use (8 atoms): 7 s on 4 vCPUs (Intel Xeon).", "The learned potential PET-OMat, screening and relaxations of candidate slabs, 3 runs (at most 128 atoms): from 52 s (1 face) to 5.0 min (13 faces) on 16 vCPUs (AMD EPYC), summing to 7.2 min.", "r²SCAN+rVV10 relaxation in a fixed cell (24 atoms, 9 k-points, cell with vacuum, 5 steps): 2.5 min on 4 vCPUs (Intel Xeon Platinum 8175M).", "r²SCAN+rVV10 single point, 2 runs: 7 s (8 atoms, 128 k-points) and 76 s (24 atoms, 16 k-points, cell with vacuum) on 4 vCPUs.", "r²SCAN+rVV10 relaxation in a fixed cell, 7 runs (cell with vacuum): from 22 s (24 atoms, 9 k-points, 7 steps) to 63 s (64 atoms, 8 k-points, 5 steps) on 16 vCPUs (AMD EPYC), summing to 5.2 min.", "r²SCAN+rVV10 single point, 17 runs: from 10 s (24 atoms, 9 k-points, cell with vacuum) to 3.4 min (64 atoms, 40 k-points, cell with vacuum) on 16 vCPUs (AMD EPYC), summing to 13 min.", "r²SCAN+rVV10 single point, 5 runs: from 10 s (8 atoms, 60 k-points) to 36 s (16 atoms, 105 k-points) on 4 vCPUs (AMD EPYC), summing to 1.8 min.", "r²SCAN+rVV10 single point with band energies, 4 runs (cell with vacuum): from 46 s (32 atoms, 25 k-points, bands at 16 k-points) to 2.5 min (64 atoms, 15 k-points, bands at 14 k-points) on 16 vCPUs (AMD EPYC), summing to 6.1 min.", "r²SCAN+rVV10 single point with band energies, 2 runs (8 atoms, bands at 1 k-point): 6 s (75 k-points) and 6 s (32 k-points) on 4 vCPUs (AMD EPYC).", "HSE06 single point with band energies (8 atoms, 75 k-points, bands at 5 k-points): 35 s on 16 vCPUs (AMD EPYC).", "HSE06 single point, 4 runs (cell with vacuum): from 49 s (24 atoms, 9 k-points) to 2.5 min (48 atoms, 6 k-points) on 16 vCPUs (AMD EPYC), summing to 6.7 min.", "Together these used 11 vCPU-hours.", "These runs were for 5 cuts of its faces together."]}}